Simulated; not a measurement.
{"formula": "In2ZrBr6", "space_group": "P4/mnc", "property": "Seebeck coefficient against doping and temperature", "of": {"carriers": "holes"}, "method": {"name": "Boltzmann equation at a constant relaxation time, on r²SCAN's bands with spin–orbit coupling and without rVV10", "program": "The DFT code and BoltzTraP2 26.3.1", "known_error": "In our only tests with gaps over 1 eV in r²SCAN, on three oxides and TiCoSb, whose gaps reach 2.2 eV, it fell short of all 14 measured coefficients, typically by a third. Our checks add no k-points between the lines that a note describes, so a value can occasionally be off by several times what they show, above all where many bands cross near an edge, as in a supercell."}, "notes": ["Each mass is that of one parabolic band with as many holes and the same conductivity or Seebeck coefficient.", "The values without an axis are for grains of all orientations side by side.", "While one sign of carrier conducts, the coefficient depends on how the relaxation time changes with energy, and not on its length. The second set of values has scattering in proportion to the density of states, which in doped crystals missed measurements by more, nearly always falling short, and sometimes had the wrong sign.", "The highest power factor is sought among the dopings of 10¹⁷ to 10²¹ per cm³ that give the coefficient the carriers' own sign, and leave the Fermi level within 0.5 eV of the gap.", "Doping only moves the Fermi level in the static crystal's bands, which is crude at 10²¹ per cm³. Phonon drag and polarons are left out, and whether the crystal can be so doped or so heated isn't calculated.", "The remaining notes are on the crystal's structure and ground state.", "A real form can lie above another if it is made at high pressure or temperature. DFT can also misrank two forms, as r²SCAN puts rutile above anatase, and hcp Co above bcc.", "The gap of a halide in r²SCAN+rVV10 is typically 25 to 35% too narrow, by our tests."], "structure": {"cell": {"a": 7.206, "c": 10.891}, "sites": [["In", "4d", 0, 0.5, 0.25], ["Zr", "2a", 0, 0, 0], ["Br", "4e", 0, 0, 0.2424], ["Br", "8h", 0.1943, 0.3071, 0]], "relaxed_in": "r²SCAN+rVV10", "starting_structure": "a calculated one from the Materials Project"}, "values": {"net_doping_per_cm3": [1e+18, 1e+19, 1e+20, 1e+21], "seebeck_coefficient_microvolt_per_K": {"300 K": [597, 399, 208, 53], "600 K": [681, 483, 286, 106], "900 K": [732, 534, 337, 149]}, "seebeck_coefficient_with_scattering_by_density_of_states_microvolt_per_K": {"300 K": [542, 345, 156, 4], "600 K": [626, 428, 232, 50], "900 K": [681, 482, 285, 99]}, "seebeck_coefficient_by_axis_microvolt_per_K": {"a": {"300 K": [596, 399, 208, 49], "600 K": [679, 481, 285, 104], "900 K": [733, 535, 338, 153]}, "c": {"300 K": [597, 400, 209, 60], "600 K": [684, 485, 289, 108], "900 K": [731, 532, 335, 145]}}, "conductivity_over_relaxation_time_1e18_per_ohm_m_s": {"300 K": [0.022, 0.22, 2.2, 15], "600 K": [0.015, 0.15, 1.5, 11], "900 K": [0.011, 0.11, 1.0, 8.1]}, "conductivity_over_relaxation_time_by_axis_1e18_per_ohm_m_s": {"a": {"300 K": [0.02, 0.2, 2.0, 13], "600 K": [0.014, 0.14, 1.3, 9.4], "900 K": [0.0095, 0.094, 0.92, 7.2]}, "c": {"300 K": [0.027, 0.27, 2.6, 18], "600 K": [0.019, 0.18, 1.8, 13], "900 K": [0.013, 0.13, 1.2, 9.9]}}, "fermi_level_below_the_valence_band_top_eV": {"300 K": [-0.12, -0.06, 0.01, 0.13], "600 K": [-0.3, -0.18, -0.06, 0.09], "900 K": [-0.51, -0.33, -0.15, 0.05]}, "conductivity_mass_in_electron_masses": {"300 K": [1.3, 1.3, 1.3, 1.9], "600 K": [1.8, 1.8, 1.9, 2.7], "900 K": [2.7, 2.7, 2.7, 3.5]}, "seebeck_mass_in_electron_masses": {"300 K": [2.2, 2.2, 2.2, 1.8], "600 K": [2.1, 2.1, 2.1, 1.9], "900 K": [2.1, 2.1, 2.1, 2.0]}, "highest_power_factor_over_relaxation_time_1e10_W_per_m_K2_s": {"300 K": 10, "600 K": 16, "900 K": 19}, "doping_at_that_power_factor_per_cm3": {"300 K": 2e+20, "600 K": 4e+20, "900 K": 6e+20}, "seebeck_coefficient_at_that_power_factor_microvolt_per_K": {"300 K": 156, "600 K": 183, "900 K": 188}, "gap_of_these_bands_eV": 2.32}, "ground_state": {"method": "r²SCAN+rVV10", "program": "dft", "energy_above_hull_meV_per_atom": 6, "magnetic_order": "none"}, "notes_on_the_results": {"notes": ["The bands have a gap of 2.32 eV, against a gap of 2.36 eV without spin–orbit coupling.", "Within 0.3 eV of their top, the valence bands have maxima at M (one valley, shared by 2 bands), at Γ (one valley), at a point near k = (0.37, 0.37, 0) (4 valleys, 0.24 eV lower), at M (one valley, 0.27 eV lower) and further off at other points. Here k is in the reciprocal axes of the conventional cell. Valleys with a barrier of under 15 meV between them count as one. Where two bands cross, the interpolation can make the crossing look like a valley.", "The sums count the calculated bands' states within 1.2 eV of the band edges, with BoltzTraP2's limit on the Fermi function's argument (fd._FD_XMAX) set to 60. For the second set, our script finds the mean squared velocity at each energy in bins of 0.005 meV, on up to eight randomly shifted k-meshes.", "BoltzTraP2 interpolated the bands from 243 k-points that symmetry leaves distinct, and misses further points near the edges by about 1 meV. The crystal's lattice planes lie up to 10.9 Å apart, so each k-point near a band edge was put on a line of 16 across the zone, at right angles to those planes. As a check, the sums were repeated with lines of half as many, and with a Fourier series that is smoother from one line to the next, each time with other random shifts. That changes the given tables of Seebeck coefficients and conductivities by 4% or less, with a coefficient's size taken as at least 86 μV/K and at most 500.", "The remaining notes are on the crystal's structure and ground state.", "The crystal lies 6 meV per atom above another structure of this formula, one from OQMD in space group P2_1/c."]}, "run_times": {"this_property": ["r²SCAN single point, 2 runs (18 atoms): 14 s (36 k-points) and 15 s (64 k-points) on 4 vCPUs (AMD EPYC).", "r²SCAN single point with band energies (18 atoms, 36 k-points, bands at 29 k-points): 11 s on 16 vCPUs (AMD EPYC).", "r²SCAN single point with band energies (18 atoms, 36 k-points, bands at 6 k-points): 18 s on 4 vCPUs (AMD EPYC).", "r²SCAN+SOC single point with band energies, 3 runs (18 atoms, 36 k-points): from 15 s (bands at 3 k-points) to 37 s (bands at 59 k-points) on 16 vCPUs, summing to 83 s.", "r²SCAN+SOC single point with band energies (18 atoms, 36 k-points, bands at 196 k-points): 8.3 min on 16 vCPUs (Intel Xeon).", "BoltzTraP2, band interpolation and Boltzmann transport, 3 runs (18 atoms, 20 bands): from 9 s to 12 s (both of those: 243 irreducible k-points) on 4 vCPUs (AMD EPYC), summing to 30 s.", "BoltzTraP2, band interpolation and search for valleys (18 atoms, 20 bands, 53 irreducible k-points): 2 s on 4 vCPUs (AMD EPYC).", "Together these used 2.7 vCPU-hours."]}}